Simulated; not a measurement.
{"material": "amorphous SiO₂/largely crystalline HfO₂ with an oxide layer of 50% Mg and 50% Sr", "family": "dipole layers between amorphous silica and largely crystalline hafnia", "design": {"dopant": "Mg", "codopant": "Sr", "share": 50}, "added_cations_1e14_per_cm2": {"Mg": 3.63, "Sr": 3.63}, "method": "Learned potentials made this structure. NEP89 quenched the two films, and PET-MAD relaxed them, and then, with every mass set to 25 u, melted the middle of the stack at 5000 K, held it at 3200 K for 4.5 ps, cooled it to 1400 K in 9 ps and then to 100 K, and relaxed it. r²SCAN at 500 eV (PAW, Γ point, dipole correction) then relaxed it for up to 12 steps, towards 0.12 eV/Å. Atoms tagged 0 stayed where the potentials put them, and those tagged 2 moved as one body. The undoped stacks' and crystalline oxides' values were calculated beforehand in the DFT code, with the same PAW files. A threshold shift is the vacuum step of a blank, which is the same stack with a layer of HfO₂, less this stack's.", "check_against_measurements": "This method missed its check: for six elements, differences between mean shifts were 0.32 V off, where 0.25 was allowed and predicting no change gives 0.44. That supports a large change's direction, and not its size. The other quantities are unchecked. Measured with Sr alone, in other stacks: the most negative of five caps of unknown dose (Kirsch et al., Applied Physics Letters, 2008), whose shifts were 0.25 to 0.6 V in size (Sivasubramani et al., VLSI Symposium 2007).", "limits": "There is no silicon channel, gate metal or fixed charge, and the layer was put at the interface by hand. The potentials have no explicit long-range electrostatics. PET-MAD's energies favour large dipoles more than r²SCAN's do, so it probably exaggerates differences between layers. The slab's free faces can set its gap. The melt's height is fixed by an assumed volume for each oxide, which the added thickness mostly repeats.", "note": "This is one small glass. Its step scatters from glass to glass by 0.6 to 1.2 V, depending on the layer, so only the mean of many is a prediction. A state's shares are as the DFT code divides it among the atoms, and another division would give other shares.", "zero_of_the_shifts": "The blank only adds HfO₂ to HfO₂, which should shift nothing, yet its vacuum step lies 0.26 ± 0.05 V from that of the stack with no layer, for an unknown cause. So the zero of these shifts is unsure by about that much, and those from the blank were mostly more negative than the measured ones.", "threshold_shift_of_all_cells_V": {"mean": -0.717, "standard_error": 0.08, "cells": 128, "mean_from_the_stack_with_no_layer": -0.452}, "r2SCAN": {"vacuum_step_hafnia_less_silica_eV": -1.758, "slab_gap_eV": 3.665, "highest_filled_state_shares": {"O": 0.94, "Si": 0.04, "Hf": 0.0, "Mg": 0.0, "Sr": 0.01}, "lowest_empty_state_shares": {"O": 0.51, "Si": 0.01, "Hf": 0.23, "Mg": 0.05, "Sr": 0.2}, "threshold_shift_V": 0.188, "largest_force_left_eV_per_angstrom": 0.096, "dopants": {"Mg": {"effective_coordination_number": 4.68, "oxygen_bond_angstrom": 2.045, "share_of_its_oxygens_on_Si": 0.31, "share_of_its_oxygens_on_Hf": 0.62}, "Sr": {"effective_coordination_number": 4.38, "oxygen_bond_angstrom": 2.475, "share_of_its_oxygens_on_Si": 0.38, "share_of_its_oxygens_on_Hf": 0.56}}, "Si_O_Si_bridges": 45, "oxygens_on_one_Si": 6, "O_O_bonds": 0}, "structure_from_the_learned_potentials": {"cell_angstrom": [10.5, 10.5, 29.0], "elements": "O Si Si O O Si Si O O Si O O O O O O Si Si O O O O O Si O O O O O Si O O Si Si Si O O O O O Si O Si O O Si O Si O O O O O O Si Si Si O Si O Si O O O O O Si Si Si O O O O O O O Hf O O Hf Hf O Hf O Hf O O Hf O O O Hf O O Hf O Hf O O Hf O O O O Hf O O O Hf Hf O O O Hf O Hf O Hf O O O Hf O Hf O Hf O O O Hf O O Hf O O Hf O Hf O O O Hf O O Mg O Sr O Sr O O Sr Mg O Mg O O O Mg Sr", "tags": "0111011010010010000011001111000001011000110100110100011000110100110110001221211212112121121222211112112222122112222121112112211212111221221121221111111111111111", "positions_angstrom": [[3.617, 1.126, 7.579], [9.9, 1.591, 12.03], [6.609, 10.041, 11.288], [7.305, 0.313, 9.982], [2.63, 7.328, 5.752], [7.689, 3.572, 11.184], [2.384, 1.438, 11.644], [6.095, 4.151, 5.989], [6.838, 6.877, 13.521], [1.507, 3.139, 6.375], [9.418, 0.23, 6.206], [2.079, 8.331, 10.21], [2.141, 4.634, 6.136], [0.182, 6.115, 6.198], [6.422, 2.971, 10.332], [10.441, 2.784, 6.043], [6.279, 2.517, 6.18], [1.749, 6.162, 6.528], [7.219, 9.412, 7.058], [8.988, 1.961, 8.129], [2.231, 10.347, 11.931], [8.602, 2.607, 12.264], [2.459, 2.173, 5.478], [8.832, 9.543, 7.159], [3.627, 2.035, 12.476], [2.138, 7.921, 12.868], [7.137, 4.6, 12.318], [10.485, 8.947, 11.63], [9.32, 8.074, 6.763], [2.61, 7.685, 8.848], [4.846, 8.746, 6.519], [6.202, 2.205, 7.778], [6.778, 5.261, 6.98], [6.973, 6.239, 12.082], [9.443, 6.507, 7.134], [9.757, 1.16, 10.501], [5.931, 0.719, 12.132], [1.699, 2.822, 7.97], [9.465, 6.393, 8.766], [7.808, 2.2, 5.728], [9.356, 9.262, 12.754], [5.667, 6.366, 11.087], [3.26, 8.761, 6.296], [0.264, 5.752, 11.061], [5.09, 1.649, 5.463], [9.194, 1.832, 6.504], [2.692, 1.683, 10.069], [1.615, 8.838, 11.669], [9.324, 9.931, 8.657], [8.735, 4.269, 10.193], [3.969, 6.852, 9.162], [2.619, 8.9, 7.773], [6.53, 4.688, 8.48], [9.7, 0.395, 13.166], [5.026, 1.513, 13.22], [3.077, 2.262, 8.606], [6.088, 8.315, 7.425], [6.265, 6.781, 6.935], [9.4, 5.798, 10.288], [0.945, 2.129, 12.18], [3.602, 1.123, 5.948], [4.558, 0.553, 14.439], [8.343, 5.433, 6.635], [1.749, 6.509, 8.136], [5.357, 8.921, 11.207], [8.268, 6.655, 11.168], [5.746, 3.326, 8.857], [8.746, 0.78, 9.307], [5.149, 7.583, 10.183], [5.972, 8.356, 9.058], [3.092, 10.142, 5.445], [4.138, 3.494, 8.706], [3.613, 4.338, 17.708], [0.206, 7.92, 21.531], [0.255, 9.671, 23.486], [9.23, 6.304, 19.475], [1.621, 9.669, 22.011], [1.107, 1.102, 17.89], [6.398, 0.863, 17.821], [6.869, 2.662, 22.03], [10.434, 7.929, 19.55], [5.458, 0.917, 21.541], [7.832, 2.719, 18.078], [4.012, 2.684, 19.678], [9.461, 4.413, 23.122], [7.863, 9.37, 12.109], [8.313, 9.667, 23.551], [10.376, 4.426, 19.437], [1.059, 4.242, 17.798], [7.981, 4.412, 21.743], [6.416, 4.468, 17.824], [6.869, 6.163, 22.029], [3.056, 9.667, 23.545], [8.315, 6.166, 23.551], [1.62, 2.668, 22.008], [9.228, 9.53, 19.456], [5.126, 7.938, 19.331], [1.327, 6.274, 16.038], [7.827, 2.621, 16.038], [6.873, 9.664, 22.025], [1.297, 9.731, 19.822], [6.519, 9.703, 19.883], [5.499, 2.662, 23.502], [5.454, 4.412, 21.543], [1.619, 6.169, 22.011], [2.735, 7.92, 21.727], [9.29, 2.72, 19.7], [7.984, 7.914, 21.738], [9.459, 7.915, 23.121], [5.099, 4.466, 19.386], [6.531, 6.134, 19.881], [5.455, 7.908, 21.542], [8.314, 2.662, 23.555], [9.462, 0.916, 23.12], [5.5, 6.161, 23.502], [2.383, 9.712, 17.937], [0.204, 4.418, 21.53], [5.129, 0.88, 19.419], [8.947, 1.025, 17.97], [8.994, 4.402, 17.857], [0.257, 2.668, 23.487], [2.504, 2.696, 18.317], [6.546, 2.658, 19.796], [4.202, 4.416, 23.123], [5.499, 9.665, 23.492], [2.387, 6.205, 17.839], [1.323, 6.117, 19.756], [2.738, 0.917, 21.725], [3.641, 1.046, 17.726], [4.203, 7.916, 23.123], [4.025, 6.214, 19.395], [6.651, 7.924, 17.924], [10.347, 0.943, 19.455], [2.734, 4.421, 21.727], [0.255, 6.166, 23.488], [7.766, 9.776, 18.033], [0.209, 0.922, 21.529], [4.204, 0.915, 23.122], [9.252, 4.944, 14.526], [1.301, 2.704, 19.929], [7.986, 0.915, 21.735], [7.715, 6.086, 18.11], [3.057, 2.668, 23.538], [3.057, 6.17, 23.542], [8.342, 6.787, 14.69], [1.603, 9.625, 16.045], [10.078, 0.772, 15.808], [9.575, 8.242, 13.998], [3.434, 8.974, 14.589], [1.016, 7.974, 17.94], [8.956, 9.353, 16.549], [0.705, 5.962, 13.274], [7.757, 3.558, 14.205], [5.892, 2.722, 13.843], [0.056, 8.115, 16.135], [4.005, 9.648, 19.423], [8.901, 6.715, 16.591], [3.574, 7.946, 17.549], [10.141, 5.108, 16.308], [5.281, 2.217, 16.077]]}, "structure_after_r2SCAN": {"cell_angstrom": [10.5, 10.5, 29.0], "elements": "O Si Si O O Si Si O O Si O O O O O O Si Si O O O O O Si O O O O O Si O O Si Si Si O O O O O Si O Si O O Si O Si O O O O O O Si Si Si O Si O Si O O O O O Si Si Si O O O O O O O Hf O O Hf Hf O Hf O Hf O O Hf O O O Hf O O Hf O Hf O O Hf O O O O Hf O O O Hf Hf O O O Hf O Hf O Hf O O O Hf O Hf O Hf O O O Hf O O Hf O O Hf O Hf O O O Hf O O Mg O Sr O Sr O O Sr Mg O Mg O O O Mg Sr", "tags": "0111011010010010000011001111000001011000110100110100011000110100110110001221211212112121121222211112112222122112222121112112211212111221221121221111111111111111", "positions_angstrom": [[3.617, 1.126, 7.579], [9.847, 1.672, 11.976], [6.524, 10.088, 11.238], [7.242, 0.339, 9.928], [2.63, 7.328, 5.752], [7.678, 3.618, 11.153], [2.304, 1.485, 11.6], [6.095, 4.151, 5.989], [6.651, 6.94, 13.406], [1.507, 3.139, 6.375], [9.418, 0.23, 6.206], [2.073, 8.349, 10.208], [2.141, 4.634, 6.136], [0.182, 6.115, 6.198], [6.425, 2.98, 10.323], [10.441, 2.784, 6.043], [6.279, 2.517, 6.18], [1.749, 6.162, 6.528], [7.219, 9.412, 7.058], [8.988, 1.961, 8.129], [2.138, 10.404, 11.917], [8.568, 2.679, 12.236], [2.459, 2.173, 5.478], [8.832, 9.543, 7.159], [3.517, 2.114, 12.438], [2.051, 8.017, 12.879], [7.097, 4.665, 12.25], [10.42, 9.006, 11.585], [9.32, 8.074, 6.763], [2.61, 7.685, 8.848], [4.846, 8.746, 6.519], [6.202, 2.205, 7.778], [6.778, 5.261, 6.98], [6.909, 6.288, 11.996], [9.443, 6.507, 7.134], [9.691, 1.169, 10.482], [5.828, 0.765, 12.074], [1.699, 2.822, 7.97], [9.465, 6.393, 8.766], [7.808, 2.2, 5.728], [9.288, 9.387, 12.68], [5.617, 6.361, 11.01], [3.26, 8.761, 6.296], [0.237, 5.852, 11.095], [5.09, 1.649, 5.463], [9.194, 1.832, 6.504], [2.667, 1.663, 10.04], [1.554, 8.886, 11.639], [9.324, 9.931, 8.657], [8.74, 4.32, 10.193], [3.969, 6.852, 9.162], [2.619, 8.9, 7.773], [6.53, 4.688, 8.48], [9.637, 0.488, 13.11], [4.933, 1.594, 13.141], [3.077, 2.262, 8.606], [6.088, 8.315, 7.425], [6.265, 6.781, 6.935], [9.391, 5.85, 10.295], [0.884, 2.212, 12.106], [3.602, 1.123, 5.948], [4.462, 0.709, 14.413], [8.343, 5.433, 6.635], [1.749, 6.509, 8.136], [5.289, 8.95, 11.173], [8.224, 6.715, 11.129], [5.746, 3.326, 8.857], [8.702, 0.776, 9.28], [5.112, 7.611, 10.162], [5.972, 8.356, 9.058], [3.092, 10.142, 5.445], [4.138, 3.494, 8.706], [3.081, 4.877, 17.566], [-0.418, 8.47, 21.351], [-0.369, 10.222, 23.305], [8.661, 6.852, 19.295], [0.997, 10.22, 21.83], [0.579, 1.618, 17.718], [5.867, 1.402, 17.655], [6.246, 3.213, 21.849], [9.876, 8.457, 19.364], [4.834, 1.468, 21.36], [7.29, 3.236, 17.95], [3.434, 3.223, 19.533], [8.838, 4.964, 22.941], [7.79, 9.45, 12.062], [7.69, 10.217, 23.371], [9.805, 4.951, 19.281], [0.525, 4.767, 17.661], [7.357, 4.963, 21.562], [5.875, 4.995, 17.636], [6.246, 6.714, 21.849], [2.432, 10.218, 23.365], [7.692, 6.717, 23.371], [0.997, 3.219, 21.828], [8.651, 10.036, 19.279], [4.584, 8.481, 19.126], [0.93, 6.751, 15.911], [7.351, 3.096, 15.935], [6.249, 10.215, 21.844], [0.712, 10.275, 19.65], [5.938, 10.24, 19.687], [4.876, 3.213, 23.321], [4.83, 4.963, 21.362], [0.996, 6.72, 21.83], [2.112, 8.47, 21.546], [8.717, 3.237, 19.552], [7.36, 8.465, 21.557], [8.836, 8.466, 22.94], [4.547, 5.006, 19.197], [5.962, 6.673, 19.682], [4.832, 8.459, 21.362], [7.69, 3.213, 23.374], [8.838, 1.467, 22.94], [4.876, 6.712, 23.321], [1.844, 10.262, 17.785], [-0.42, 4.968, 21.349], [4.568, 1.419, 19.231], [8.413, 1.538, 17.809], [8.448, 4.912, 17.722], [-0.367, 3.219, 23.306], [1.971, 3.232, 18.164], [5.955, 3.21, 19.626], [3.579, 4.967, 22.943], [4.875, 10.216, 23.312], [1.883, 6.748, 17.722], [0.742, 6.655, 19.602], [2.114, 1.468, 21.544], [3.12, 1.6, 17.55], [3.579, 8.466, 22.943], [3.465, 6.764, 19.242], [6.135, 8.451, 17.724], [9.792, 1.467, 19.281], [2.11, 4.972, 21.547], [-0.368, 6.717, 23.307], [7.235, 10.296, 17.83], [-0.415, 1.473, 21.349], [3.58, 1.466, 22.941], [9.031, 5.201, 14.453], [0.718, 3.233, 19.749], [7.363, 1.466, 21.554], [7.181, 6.61, 17.908], [2.433, 3.218, 23.357], [2.433, 6.72, 23.362], [8.138, 7.026, 14.531], [1.155, 10.138, 15.882], [9.595, 1.264, 15.666], [9.446, 8.416, 13.96], [3.093, 9.258, 14.656], [0.525, 8.502, 17.783], [8.484, 9.843, 16.397], [0.625, 6.117, 13.328], [7.481, 3.88, 14.129], [5.735, 2.88, 13.67], [-0.391, 8.586, 15.946], [3.435, 10.19, 19.244], [8.475, 7.162, 16.444], [3.105, 8.481, 17.373], [9.739, 5.542, 16.241], [4.829, 2.671, 15.854]]}, "run_times": ["melt and quench of 2 cells with the learned potential PET-MAD, 64 runs (160 atoms): 1,977 to 6,755 s each on 4 vCPUs (AMD EPYC, Intel Xeon).", "r²SCAN relaxation, 128 runs (160 atoms): 87 to 1,146 s each on 16 vCPUs (AMD EPYC, Intel Xeon).", "HSE06 single point, 4 runs (160 atoms): 406 to 487 s each on 16 vCPUs (AMD EPYC)."]}